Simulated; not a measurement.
{"step": "Al(C2H5)3Cl* → Al(C2H5)2Cl* + C2H5*", "face": "RhAl(110)", "about": "Part of a network of reactions for the thermal atomic layer deposition of RhAl on itself. The slab was cut from the crystal at rev-vdW-DF2's lattice (a = 2.990 Å), and is 6.4 Å thick, with its lowest 50% of atoms held and Al and Rh outermost. In rev-vdW-DF2 it had the lowest surface energy of 8 endings of 5 low-index faces that aren't polar, each in its smallest cell, at chemical potentials midway between those of the film's equilibria with its two neighbouring solids. In rev-vdW-DF2's tests of this slab with Cl, CO and an adatom, a finer k-mesh than the energies' moved an energy of adsorption by up to 0.04 eV (2.3%), a wider cell (where the site was the same) by 0.009 eV (0.5%), and more held layers by 0.06 eV (3.7%), where the percentages are of those energies' mean size.", "method": "Plane-wave PAW DFT in our DFT code. rev-vdW-DF2 made the structures and vibrations, from starts that learned potentials proposed, and r²SCAN+rVV10, optB88-vdW and RPBE are single points on those structures. optB88-vdW is close kin to rev-vdW-DF2, so their agreement shows little, and RPBE has no dispersion, so it binds large fragments too weakly. A star marks what is adsorbed. Each fragment is alone in its cell on a clean face, where a film that grows is crowded and rough. Energies are electronic, with no zero-point energy unless they say so. The slab is Al32Rh32, with its lowest 32 atoms held, in a cell of 1.01 nm² by 27.5 Å, with a dipole correction. Its k-mesh is 2×2 shifted for structures and 3×3 for energies, which are extrapolated from a Gaussian smearing of 0.2 eV. Each energy had a search for lower electronic states. rev-vdW-DF2's also tested for a magnet, and the other methods have spin only where it found one. Wavenumbers are with the slab held still, so by the reduced mass the stretch of a bond to one of its atoms is too low, by up to about half where that atom is much the lighter. Reactants and products are each at their lowest found, and apart, from runs that aren't among those timed here. Atoms count as bonded within 1.22 times the sum of their covalent radii plus 0.1 Å, and hollows of different stacking aren't told apart.", "search": "The learned potential PET-MAD began 18 scans and 40 guesses with the bonds half made, and refined the lowest, which it also tried at 24 other places. Another learned potential climbed from 32 copies of the lowest tops. DFT tried 4 of the lowest paths, and a lower one may exist. Moves between sites and conformers are taken to be faster than the step. One calculator jumped between all these structures, which is the likely cause of any warning on its trajectory's energy.", "known_errors": ["Against 15 barriers of small molecules on Ru, Rh, Ir and NiAl, derived from measurements (three are those of functionals that match molecular beams, one of them RPBE), the mean absolute error was 0.41 eV (46% of the mean size) in rev-vdW-DF2, 0.50 (55%) in r²SCAN+rVV10, 0.35 (39%) in optB88-vdW and 0.16 (18%) in RPBE. On average rev-vdW-DF2 put the 7 from the gas 0.56 eV (77%) too low, the 5 splittings on the surface 0.29 eV (31%) too low and the 3 recombinations 0.28 eV (22%) too high. In rev-vdW-DF2, 29 differences between them of over 0.2 eV (0.87 on average) were 58% off, and 86% had the right sign. So rev-vdW-DF2 missed our pass mark (0.2 eV and 25%, with differences under 50% off and 85% right in sign). RPBE met it. Trends between faces are barely tested. No measured case had a halogen, a precursor or a large ligand, or was on Mo or a silicide.", "In all 26 whole reactions that were checked against tabulated enthalpies (of metal halides, carbonyls and RuO₄), all four methods put the way from the gaseous precursor to the film too far uphill, by a mean 1.6 to 1.9 eV a molecule (47% to 57% of the mean size). Their spread doesn't show this error, and how it's shared among the steps is unknown.", "A random 162 steps were searched again on PET-MAD alone, about three times as hard and from another seed. In rev-vdW-DF2 its top was over 0.1 eV lower (about 14% of a typical barrier) in 24, and that much higher in 11. Only 10 of the lower ones were converged saddles that lead to the products, and those were at most 0.5 eV lower.", "As a test of the program alone, VASP made r²SCAN+rVV10 single points on the same structures for 1099 steps of smaller fragments without spin. Its barriers differed from our DFT code's by a mean 0.004 eV (0.6% of their mean size), and by at most 0.03."], "outcome": "The top is a saddle that was converged on DFT's forces, with a negative curvature along its mode. DFT relaxations from its two sides gave the structures before and after it. Those could stop at 0.05 eV/Å, so either may be a shelf and no true minimum.", "top_above_the_reactants_eV": {"rev-vdW-DF2": 0.18, "r²SCAN+rVV10": 0.23, "optB88-vdW": 0.17, "RPBE": 0.37, "range": "0.20 eV, 84% of their mean size (0.06 eV without RPBE)"}, "reaction_energy_eV": {"rev-vdW-DF2": -0.82, "r²SCAN+rVV10": -0.85, "optB88-vdW": -0.68, "RPBE": -0.6, "range": "0.25 eV, 34% of their mean size (0.17 eV without RPBE)", "signs": "agree"}, "rates": {"about": "By transition-state theory, at kT/h over the highest in free energy of the top and the two sides, with no tunnelling, diffusion or count of equivalent paths. Where two fragments meet, a constant is per site, and is to be multiplied by both coverages. The adsorbate's atoms vibrate harmonically on a rigid slab, with imaginary modes and those under 50 cm⁻¹ raised to that, which understates the entropy of what is loosely bound.", "°C": [200, 300, 400], "forward": {"rev-vdW-DF2_zero_point_change_to_the_top_eV": -0.03, "rev-vdW-DF2_prefactor_over_the_top_at_300_°C_per_s": "1.5e+12", "log10_rate_constant_per_s": {"rev-vdW-DF2": [10.6, 10.9, 11.1], "r²SCAN+rVV10": [10.0, 10.4, 10.7], "optB88-vdW": [10.7, 11.0, 11.1], "RPBE": [8.5, 9.1, 9.6], "range": [2.2, 1.9, 1.5], "range_without_RPBE": [0.7, 0.6, 0.4]}}, "backward": {"rev-vdW-DF2_zero_point_change_to_the_top_eV": -0.02, "rev-vdW-DF2_prefactor_over_the_top_at_300_°C_per_s": "3.3e+12", "log10_rate_constant_per_s": {"rev-vdW-DF2": [2.1, 3.9, 5.2], "r²SCAN+rVV10": [1.1, 3.1, 4.5], "optB88-vdW": [3.6, 5.2, 6.3], "RPBE": [2.3, 4.1, 5.3], "range": [2.5, 2.1, 1.8], "range_without_RPBE": [2.5, 2.1, 1.8]}}}, "in_rev-vdW-DF2": {"apart": {"Al(C2H5)3Cl*": "C to 1 Rh; Cl to 1 Rh", "Al(C2H5)2Cl*": "Al to 2 Al and 2 Rh; C to 1 Rh; Cl to 1 Al", "C2H5*": "C to 1 Rh"}, "along_the_path": {"before": {"eV_against_the_top_on_the_structures_mesh": -0.11, "parting_Al1–C2_Å": 2.54, "bonded": "C to 1 Rh; Cl to 1 Rh"}, "top": {"eV_against_the_top_on_the_structures_mesh": 0.0, "parting_Al1–C2_Å": 3.12, "bonded": "C to 1 Rh; Cl to 1 Rh"}, "after": {"eV_against_the_top_on_the_structures_mesh": -0.5, "parting_Al1–C2_Å": 3.58, "bonded": "Al to 2 Al and 1 Rh; C to 1 Rh; Cl to 1 Rh"}}, "at_the_top": {"bonds_to_the_slab_Å": {"C2–Rh(s)": [2.18], "Cl23–Rh(s)": [2.62]}, "own_bonds_Å": {"C2–C5": 1.53, "Al1–C9": 1.97, "C9–C12": 1.53, "Al1–C16": 1.96, "C16–C19": 1.54, "Al1–Cl23": 2.22}, "bader_charge_e": -0.29, "bader_charges_e": {"Al1": 2.19, "C2": -0.13, "C5": 0.02, "C9": -0.69, "C12": 0.02, "C16": -0.67, "C19": 0.03, "Cl23": -0.77}, "work_function_eV": {"clean": 5.05, "with_it": 4.19}, "d_band_centre_of_the_bonded_atoms_when_clean_eV": -1.61, "largest_move_of_a_slab_atom_Å": 0.14, "wavenumbers_cm-1": "40i 39 46 54 61 75 84 95 102 116 131 137 149 163 219 224 245 259 270 302 358 421 524 582 613 640 654 869 889 905 925 935 938 981 984 991 1088 1169 1175 1195 1204 1212 1342 1345 1365 1378 1383 1390 1396 1428 1432 1433 1443 1456 2746 2754 2886 2896 2900 2921 2924 2940 2942 2950 2966 2974 2983 2984 2986", "structure_Å": "Al1 0.00 0.00 3.41; C2 2.13 -1.89 2.14; H3 1.07 -1.64 2.38; H4 2.75 -1.03 2.45; C5 2.52 -3.13 2.94; H6 3.55 -3.45 2.71; H7 1.85 -3.98 2.72; H8 2.48 -2.94 4.03; C9 1.37 1.41 3.52; H10 1.79 1.34 4.54; H11 2.22 1.17 2.85; C12 0.86 2.83 3.24; H13 1.66 3.59 3.34; H14 0.03 3.12 3.90; H15 0.48 2.92 2.20; C16 -0.46 -1.53 4.56; H17 -1.08 -1.11 5.38; H18 0.46 -1.90 5.04; C19 -1.21 -2.68 3.88; H20 -1.52 -3.45 4.60; H21 -0.60 -3.17 3.11; H22 -2.13 -2.32 3.37; Cl23 -1.86 0.73 2.45; Rh(s) 2.15 -1.97 -0.04; Rh(s) -1.27 0.43 -0.08"}}, "run_times": ["a search for a fragment's poses with the learned potential PET-MAD (87 atoms): 538 s on 16 vCPUs (Intel Xeon).", "a search for a step's saddles with the learned potential PET-MAD (87 atoms): 1,805 s on 16 vCPUs (AMD EPYC).", "rev-vdW-DF2 search for a saddle and its ends in our DFT code, with the learned potential PET-MAD choosing the steps, 2 runs (87 atoms): 940 to 5,599 s each on 16 vCPUs (Intel Xeon).", "rev-vdW-DF2 relaxation of a slab in our DFT code (64 atoms): 21 s on 16 vCPUs (AMD EPYC).", "rev-vdW-DF2 single point on a slab in our DFT code, with a search for lower electronic states, 3 runs (64 to 87 atoms): 18 to 279 s each on 16 vCPUs (AMD EPYC, Intel Xeon).", "r²SCAN+rVV10 single point on a slab in our DFT code, with a search for lower electronic states, 2 runs (64 to 87 atoms): 151 to 257 s each on 16 vCPUs (AMD EPYC, Intel Xeon).", "optB88-vdW single point on a slab in our DFT code, with a search for lower electronic states, 2 runs (64 to 87 atoms): 43 to 44 s each on 16 vCPUs (AMD EPYC, Intel Xeon).", "RPBE single point on a slab in our DFT code, with a search for lower electronic states, 2 runs (64 to 87 atoms): 25 to 28 s each on 16 vCPUs (AMD EPYC).", "searches for saddles and their ends with a learned potential, and not DFT (87 atoms): 9 s on one shared H100.", "rev-vdW-DF2 force constants of an adsorbate by finite differences in our DFT code, 4 runs (87 atoms): 369 to 671 s each on 16 vCPUs (AMD EPYC, Intel Xeon)."]}